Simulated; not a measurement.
{"formula": "Na2PdH2", "space_group": "I4/mmm", "property": "Bader charges", "method": {"name": "r²SCAN, with Bader's analysis of the density", "program": "our DFT code", "known_error": "In our tests on over 100 crystals, our DFT code's and VASP's mean charges of an element differed by 0.01 e in the median, and by about 0.3 e at most, in perchlorates, where our DFT code's match a calculation with all the electrons."}, "notes": ["A Bader charge is not an oxidation state: in a salt it's usually smaller, and in an alloy it also counts how the atoms share the space.", "Our own script averages the atoms' charges, and gives any maximum of the density on a bond between two like atoms of a non-metal or metalloid to those atoms.", "Electrons between the atoms, as in an electride, count as an atom's unless the density has a maximum there."], "structure": {"cell": {"a": 3.541, "c": 11.252}, "sites": [["Na", "4e", 0, 0, 0.3602], ["Pd", "2a", 0, 0, 0], ["H", "4e", 0, 0, 0.1498]], "relaxed_in": "r²SCAN", "starting_structure": "a calculated one from the Materials Project"}, "values": {"mean_charges_e": {"Na": 0.82, "Pd": -0.57, "H": -0.53}, "mean_basin_volumes_Å3": {"Na": 9.4, "Pd": 27.0, "H": 12.3}}, "ground_state": {"method": "r²SCAN", "program": "our DFT code", "energy_above_hull_meV_per_atom": 0, "magnetic_order": "none"}, "run_times": {"this_property": ["Our DFT code, r²SCAN single point with Bader charges (5 atoms, 1,200 k-points): 5 s on 4 vCPUs (AMD EPYC)."]}}